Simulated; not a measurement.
{"material": "Ta(110) on HfO₂(001) (tetragonal zirconia structure)", "family": "metal films on oxides and halides", "design": {"metal": "Ta(110)", "substrate": "t-HfO2(001)"}, "interface": "Ta(110) on HfO₂(001) (tetragonal zirconia structure)", "metal_structure": "bcc", "model": "A clean film on a clean face, at 0 K. It is strained to a common cell with at least six of its atoms to a layer, and never to a smaller one or a multiple of that, even where the two lattices match, so it usually meets the face at many different sites. The work of adhesion is the work to part them, or twice the metal's surface energy if that is less. The contact angle follows from it by the Young–Dupré equation.", "method": "r²SCAN+rVV10 with PAW at 450 eV, in the DFT code. The learned potential PET-MAD searched for the face's reconstruction and the film's placing, and DFT relaxed the lowest that it found, with the ceramic's lower half held and the film's outer layers rigid. There is no dipole correction. Each material's crystal and surface energy, and an insulator's band edges, were calculated once beforehand, and aren't among this design's timed runs.", "check_against_measurements": {"summary": "The work of adhesion was compared with published wetting, mostly read at second hand (Harding 1970, Ogino 1973, Li 1992, Gladkikh 2015, and others). Nearly all is of liquid drops, whose works were divided by 0.78, the median ratio of the liquids' measured tensions to the calculated surface energies. On 46 pairs, changes were 0.73 J/m² off, against 0.84 for predicting none, but changes of substrate alone were no better than predicting none, and Fe, Co and Ni on silica came out about 1 J/m² too low. So the least change is supported only for a change of metal. A single contact angle, fitted to all pairs, does better, at 0.60. Pairs that reacted in the laboratory were left out, though some are allowed here, such as Ti on MgO. The angle was not scored, and the height and the barrier are unchecked. Three pairs that were found later, on Y₂O₃ and BaTiO₃, were missed by 0.4 to 0.6 J/m², and leave those figures nearly as they are. Only 16 of the listed crystals were compared, so the rest are unchecked, as are films of Sb, Bi and compounds.", "properties": {"work of adhesion": {"bar": "missed, with an error in a change of 0.73 J/m² where at most 0.45 was allowed, and 73% of signs right where 80% were needed", "least_change_taken_as_resolved": "0.8 J/m²"}}, "failed": {"a work of adhesion's change between two substrates": "an error in a change of 0.68 J/m², against a bar of 0.45 and 0.60 for predicting no change"}}, "work_of_adhesion_J_per_m2": 2.42, "work_to_part_J_per_m2": 2.42, "work_to_part_before_sides_relax_J_per_m2": 3.63, "work_to_part_by_PET_MAD_J_per_m2": 1.84, "contact_angle_degrees": 99, "metal_surface_energy_J_per_m2": 2.86, "ceramic_surface_energy_mean_of_both_faces_J_per_m2": 1.74, "first_layer_above_highest_ceramic_atom_angstrom": 1.46, "first_layer_to_nearest_ceramic_atom": {"Ta–O": {"least_angstrom": 1.99, "mean_angstrom": 2.22}, "Ta–Hf": {"least_angstrom": 2.85, "mean_angstrom": 3.07}}, "area_angstrom2": 76.4, "film_principal_strains": [0.0273, -0.0314], "angle_as_laid_between_film_shortest_in_plane_bond_and_face_shortest_repeat_degrees": 7.1, "k_mesh": [4, 3, 1], "electron_barrier_with_HSE06_edges_eV": 1.63, "ceramic_HSE06_gap_on_its_mesh_eV": 6.36, "barrier_range_over_the_middle_atoms_eV": 0.49, "barrier_definition": "The bulk's HSE06 conduction edge, lined up on the electrostatic potential at the slab's middle atoms, less the slab's r²SCAN+rVV10 Fermi level. The range is the span of those atoms' line-ups. That span is between single sites of a thin, relaxed slab, and isn't the mean's error. In 101 test designs the innermost atoms alone moved the mean by at most about 0.25 eV.", "bulk_HSE06_and_r2SCAN_edges_seconds_on_16_CPUs": 11, "structure_relaxed_by_PET_MAD": {"cell_angstrom": [[3.569, 7.137, 0.0], [-7.137, 7.137, 0.0], [0.0, 0.0, 29.62]], "elements": ["O", "O", "O", "O", "O", "O", "Hf", "Hf", "Hf", "Hf", "Hf", "Hf", "O", "O", "O", "O", "O", "O", "O", "O", "O", "O", "O", "O", "Hf", "Hf", "Hf", "Hf", "Hf", "Hf", "O", "O", "O", "O", "O", "O", "O", "O", "O", "O", "O", "O", "Hf", "Hf", "Hf", "Hf", "Hf", "Hf", "O", "O", "O", "O", "O", "O", "O", "O", "O", "O", "O", "O", "Hf", "Hf", "Hf", "Hf", "Hf", "Hf", "O", "O", "O", "O", "O", "O", "Ta", "Ta", "Ta", "Ta", "Ta", "Ta", "Ta", "Ta", "Ta", "Ta", "Ta", "Ta", "Ta", "Ta", "Ta", "Ta", "Ta", "Ta", "Ta", "Ta", "Ta", "Ta", "Ta", "Ta", "Ta", "Ta", "Ta", "Ta", "Ta", "Ta", "Ta", "Ta", "Ta", "Ta", "Ta", "Ta", "Ta", "Ta", "Ta", "Ta"], "positions_angstrom": [[-1.844, 3.571, 5.5], [-1.844, 7.14, 5.5], [-1.844, 10.708, 5.5], [-5.413, 7.14, 5.5], [1.724, 3.571, 5.5], [1.724, 7.14, 5.5], [-0.062, 10.708, 6.44], [-3.631, 7.139, 6.44], [-3.631, 10.708, 6.44], [3.506, 7.139, 6.44], [-0.062, 3.571, 6.44], [-0.062, 7.139, 6.44], [-3.628, 5.355, 7.374], [-3.628, 8.924, 7.374], [-3.628, 12.492, 7.374], [-0.059, 1.786, 7.374], [-0.059, 5.355, 7.374], [-0.059, 8.924, 7.374], [-1.828, 3.57, 8.092], [-1.828, 7.139, 8.092], [-1.828, 10.708, 8.092], [-5.396, 7.139, 8.092], [1.741, 3.57, 8.092], [1.741, 7.139, 8.092], [-1.78, 5.355, 9.068], [-1.78, 8.923, 9.068], [-5.349, 5.355, 9.068], [-5.349, 8.923, 9.068], [1.788, 5.355, 9.068], [-1.78, 1.786, 9.068], [-3.569, 5.353, 10.091], [-3.569, 8.922, 10.091], [-3.569, 12.49, 10.091], [0.0, 1.784, 10.091], [-0.0, 5.353, 10.091], [-0.0, 8.922, 10.091], [-1.79, 3.568, 10.698], [-1.77, 7.157, 10.678], [-1.777, 10.698, 10.684], [-5.374, 7.102, 10.71], [1.771, 3.585, 10.731], [1.768, 7.127, 10.746], [-3.553, 3.625, 11.641], [-3.551, 7.157, 11.608], [-3.553, 10.654, 11.632], [-7.142, 7.069, 11.696], [-0.008, 3.574, 11.681], [-0.006, 7.197, 11.709], [-3.523, 5.393, 12.614], [-3.975, 8.906, 12.568], [-3.852, 12.369, 12.791], [-0.215, 1.746, 12.685], [-0.053, 5.396, 12.723], [0.041, 9.021, 12.8], [-1.803, 3.68, 13.349], [-1.787, 7.278, 13.274], [-1.945, 10.678, 13.295], [-5.71, 7.017, 13.365], [1.39, 3.47, 13.466], [1.626, 7.15, 13.43], [-2.006, 5.491, 14.244], [-1.6, 8.99, 14.393], [-2.123, 12.396, 14.393], [-5.346, 8.793, 14.25], [1.552, 5.299, 14.208], [1.83, 9.008, 14.184], [-3.846, 5.822, 14.964], [-3.489, 8.584, 14.945], [-3.882, 12.844, 15.543], [-0.012, 1.485, 15.515], [-0.204, 5.696, 15.513], [0.151, 8.594, 15.553], [-4.847, 18.69, 17.078], [-5.295, 15.821, 17.058], [-5.6, 12.77, 17.061], [-2.479, 17.046, 17.094], [-7.392, 20.012, 16.953], [-7.755, 17.258, 17.081], [-8.031, 14.384, 17.044], [-2.862, 14.216, 17.043], [-10.27, 18.479, 17.094], [-7.061, 22.869, 16.938], [-3.489, 19.287, 19.407], [-3.832, 16.445, 19.407], [-4.186, 13.585, 19.383], [-4.545, 10.715, 19.408], [-5.972, 20.734, 19.406], [-6.346, 17.876, 19.407], [-6.702, 15.009, 19.386], [-8.486, 22.134, 19.402], [-8.84, 19.29, 19.404], [-9.184, 16.442, 19.399], [-4.912, 18.583, 21.79], [-5.269, 15.728, 21.79], [-5.626, 12.874, 21.79], [-2.414, 17.156, 21.79], [-7.41, 20.011, 21.79], [-7.767, 17.156, 21.79], [-8.124, 14.301, 21.79], [-2.771, 14.301, 21.79], [-10.265, 18.583, 21.79], [-7.053, 22.866, 21.79], [-3.485, 19.297, 24.12], [-3.842, 16.442, 24.12], [-4.198, 13.587, 24.12], [-4.555, 10.732, 24.12], [-5.983, 20.724, 24.12], [-6.34, 17.87, 24.12], [-6.696, 15.015, 24.12], [-8.481, 22.152, 24.12], [-8.838, 19.297, 24.12], [-9.194, 16.442, 24.12]]}, "structure_relaxed_by_DFT": {"cell_angstrom": [[3.569, 7.137, 0.0], [-7.137, 7.137, 0.0], [0.0, 0.0, 29.62]], "elements": ["O", "O", "O", "O", "O", "O", "Hf", "Hf", "Hf", "Hf", "Hf", "Hf", "O", "O", "O", "O", "O", "O", "O", "O", "O", "O", "O", "O", "Hf", "Hf", "Hf", "Hf", "Hf", "Hf", "O", "O", "O", "O", "O", "O", "O", "O", "O", "O", "O", "O", "Hf", "Hf", "Hf", "Hf", "Hf", "Hf", "O", "O", "O", "O", "O", "O", "O", "O", "O", "O", "O", "O", "Hf", "Hf", "Hf", "Hf", "Hf", "Hf", "O", "O", "O", "O", "O", "O", "Ta", "Ta", "Ta", "Ta", "Ta", "Ta", "Ta", "Ta", "Ta", "Ta", "Ta", "Ta", "Ta", "Ta", "Ta", "Ta", "Ta", "Ta", "Ta", "Ta", "Ta", "Ta", "Ta", "Ta", "Ta", "Ta", "Ta", "Ta", "Ta", "Ta", "Ta", "Ta", "Ta", "Ta", "Ta", "Ta", "Ta", "Ta", "Ta", "Ta"], "positions_angstrom": [[-1.844, 3.571, 5.5], [-1.844, 7.14, 5.5], [-1.844, 10.708, 5.5], [-5.413, 7.14, 5.5], [1.724, 3.571, 5.5], [1.724, 7.14, 5.5], [-0.062, 10.708, 6.44], [-3.631, 7.139, 6.44], [-3.631, 10.708, 6.44], [3.506, 7.139, 6.44], [-0.062, 3.571, 6.44], [-0.062, 7.139, 6.44], [-3.628, 5.355, 7.374], [-3.628, 8.924, 7.374], [-3.628, 12.492, 7.374], [-0.059, 1.786, 7.374], [-0.059, 5.355, 7.374], [-0.059, 8.924, 7.374], [-1.828, 3.57, 8.092], [-1.828, 7.139, 8.092], [-1.828, 10.708, 8.092], [-5.396, 7.139, 8.092], [1.741, 3.57, 8.092], [1.741, 7.139, 8.092], [-1.78, 5.355, 9.068], [-1.78, 8.923, 9.068], [-5.349, 5.355, 9.068], [-5.349, 8.923, 9.068], [1.788, 5.355, 9.068], [-1.78, 1.786, 9.068], [-3.569, 5.353, 10.091], [-3.569, 8.922, 10.091], [-3.569, 12.49, 10.091], [0.0, 1.784, 10.091], [0.0, 5.353, 10.091], [0.0, 8.922, 10.091], [-1.785, 3.559, 10.683], [-1.772, 7.17, 10.665], [-1.781, 10.702, 10.668], [-5.373, 7.105, 10.681], [1.77, 3.593, 10.699], [1.771, 7.136, 10.726], [-3.555, 3.625, 11.656], [-3.558, 7.164, 11.639], [-3.562, 10.675, 11.651], [-7.141, 7.083, 11.718], [-0.006, 3.582, 11.708], [-0.006, 7.211, 11.734], [-3.434, 5.382, 12.561], [-3.927, 8.934, 12.541], [-3.81, 12.396, 12.774], [-0.142, 1.75, 12.692], [-0.043, 5.406, 12.706], [0.067, 9.028, 12.783], [-1.732, 3.666, 13.346], [-1.76, 7.283, 13.246], [-1.89, 10.706, 13.272], [-5.6, 7.024, 13.294], [1.472, 3.499, 13.402], [1.67, 7.152, 13.402], [-1.94, 5.491, 14.234], [-1.601, 8.996, 14.362], [-2.127, 12.427, 14.361], [-5.363, 8.812, 14.244], [1.555, 5.298, 14.222], [1.856, 9.01, 14.204], [-3.814, 5.737, 14.879], [-3.486, 8.575, 14.872], [-3.883, 12.834, 15.526], [-0.007, 1.418, 15.493], [-0.163, 5.751, 15.493], [0.156, 8.613, 15.528], [-4.847, 18.683, 17.033], [-5.278, 15.838, 17.043], [-5.6, 12.75, 17.05], [-2.462, 17.038, 17.035], [-7.39, 20.008, 16.871], [-7.775, 17.248, 17.031], [-8.038, 14.395, 16.967], [-2.838, 14.19, 16.973], [-10.246, 18.474, 17.028], [-7.056, 22.844, 16.868], [-3.487, 19.286, 19.354], [-3.824, 16.434, 19.354], [-4.173, 13.573, 19.339], [-4.555, 10.699, 19.33], [-5.968, 20.739, 19.319], [-6.324, 17.884, 19.329], [-6.706, 15.01, 19.335], [-8.48, 22.117, 19.32], [-8.829, 19.282, 19.334], [-9.188, 16.437, 19.332], [-4.905, 18.573, 21.658], [-5.262, 15.718, 21.658], [-5.619, 12.863, 21.658], [-2.407, 17.146, 21.658], [-7.403, 20.0, 21.658], [-7.76, 17.146, 21.658], [-8.117, 14.291, 21.658], [-2.764, 14.291, 21.658], [-10.258, 18.573, 21.658], [-7.046, 22.855, 21.658], [-3.478, 19.287, 23.989], [-3.835, 16.432, 23.989], [-4.192, 13.577, 23.989], [-4.548, 10.722, 23.989], [-5.976, 20.714, 23.989], [-6.333, 17.859, 23.989], [-6.69, 15.004, 23.989], [-8.474, 22.142, 23.989], [-8.831, 19.287, 23.989], [-9.188, 16.432, 23.989]]}, "notes_on_the_results": {"warnings": ["The ceramic's highest atom, from which the height is taken, is one O that stands 0.23 Å higher than the top of the bare face. It needn't have risen alone."]}, "run_times": ["search of a film's placings with PET-MAD (112 atoms): 111 s on 16 vCPUs (AMD EPYC).", "r²SCAN+rVV10 relaxation of a slab, 5 runs (40 to 112 atoms): 48 to 543 s each on 16 vCPUs (AMD EPYC, Intel Xeon).", "r²SCAN+rVV10 levels of a slab (112 atoms): 125 s on 16 vCPUs (AMD EPYC)."]}